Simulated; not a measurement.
{"material": "amorphous Ti₇₈Ba₂₂ oxide", "family": "optical oxide films and glasses", "design": {"base": "Ti", "second": "Ba", "second_percent": 22, "third": null, "third_percent": 0, "fourth": null, "fourth_percent": 0}, "nominal_atomic_percent": {"Ba": 7.91, "O": 64.03, "Ti": 28.06}, "method": "One cell of this glass, which learned potentials quenched from the melt and DFT then relaxed. One cell's values scatter about the glass's. Springs kept the hot anions from pairing. So fast a quench leaves more disorder than a real glass has, and the composition may really crystallise or unmix. VASP then calculated the cells in r²SCAN+rVV10 at one k-point, without spin. A cell counts as relaxed if no force is over 0.15 eV/Å. A learned potential proposes how the ions follow a strain or a field, and directions in which it slides are pinned. That can leave one cell's modulus a fifth too high. The moduli are Voigt's averages, an upper bound. Neighbours are counted within 1.32 times the cation's usual distance to its three nearest anions, and their means are over the cations. The mean bond length averages each kind of bond's median. The formation energy is from the elements' crystals and molecules, whose runs had their own cutoff and k-meshes, with no correction. The electrons' responses are plain r²SCAN's. The spectrum is of independent electrons on a finer mesh, with the empty bands raised by HSE06's shift. Tauc's line is fitted where α is 30,000 to 200,000 per cm, and no gap is given where it ends well below the cells' lowest transitions. The index is at 633 nm, from ε∞ in a finite field, with that spectrum's dispersion.", "check_against_measurements": {"summary": "Against measurements on dense films and bulk glasses of oxides and oxynitrides, this method's mean error, and its root-mean-square error in a change, were: density 1% low and 5% (45 cases); Young's modulus 18% low and 21% (29 cases); index 1% high and 3% (34 cases); dielectric constant κ 3% low and 37% (76 cases); Tauc gap 13% low and 23% (31 cases, and 1 with no value). Over amorphous materials of all sorts, they were 1% high and 2% for 50 bond lengths, and 1% high and 13% for 53 coordination numbers. No formation energy or thermal conductivity was compared.", "properties": {"density": {"bar": "met", "least_change_taken_as_resolved": "12%"}, "Young's modulus": {"bar": "missed, with an error in a change of 21% (23% among films), against a bar of 11% and 64% for predicting no change", "least_change_taken_as_resolved": "26%"}, "refractive index": {"bar": "missed, with an error in a change of 4.1% among films, against a bar of 3.5% and 19% for predicting no change", "least_change_taken_as_resolved": "7%"}, "dielectric constant κ": {"bar": "missed, with an error in a change of 37% (45% among films), against a bar of 15% and 90% for predicting no change", "least_change_taken_as_resolved": "57%"}, "Tauc gap": {"bar": "missed, with an error in a change of 23%, against a bar of 9% and 39% for predicting no change", "least_change_taken_as_resolved": "26%"}, "mean bond length": {"bar": "missed, with an error in a change of 2.7% among films, against a bar of 2% and 22% for predicting no change", "least_change_taken_as_resolved": "4%"}, "mean coordination number": {"bar": "missed, with an error in a change of 13% (15% among films), against a bar of 10% and 69% for predicting no change", "least_change_taken_as_resolved": "17%"}}}, "atoms_in_the_cell": {"Ba": 8, "O": 64, "Ti": 28}, "density_g_per_cm3": 4.326, "youngs_modulus_gpa": 93.122, "mean_coordination": 6.306, "mean_bond_length_angstrom": 2.209, "formation_energy_ev_per_atom": -3.368, "static_dielectric_constant": 23.832, "refractive_index": 2.191, "tauc_gap_ev": 4.341, "bulk_modulus_gpa": 93.703, "shear_modulus_gpa": 34.894, "electronic_dielectric_constant": 4.558, "hse06_gap_between_levels_at_gamma_ev": 4.357, "failures": [], "structure_from_the_learned_potential": {"cubic_cell_side_angstrom": 10.994, "positions_angstrom": {"Ba": [[9.135, 9.746, 7.568], [5.158, 2.224, 0.68], [2.155, 8.998, 6.056], [2.001, 1.374, 8.752], [4.849, 9.9, 3.445], [2.46, 6.223, 2.404], [8.465, 1.287, 3.366], [10.158, 4.464, 8.412]], "O": [[8.492, 2.149, 0.634], [4.786, 9.52, 6.486], [5.454, 6.309, 0.311], [6.756, 4.847, 7.852], [5.987, 2.303, 7.117], [6.647, 0.238, 10.355], [7.068, 0.265, 6.273], [0.64, 2.774, 6.743], [6.299, 7.137, 6.204], [4.539, 0.492, 8.415], [3.433, 2.859, 6.377], [0.756, 5.632, 6.327], [6.605, 9.263, 8.466], [1.844, 0.726, 4.811], [4.138, 8.871, 9.125], [0.898, 7.691, 4.032], [9.205, 10.773, 0.511], [4.419, 0.82, 5.141], [6.814, 10.82, 2.097], [6.293, 7.784, 3.063], [1.896, 3.779, 4.506], [7.448, 5.473, 4.215], [9.341, 1.108, 5.97], [4.584, 2.787, 3.548], [9.368, 4.755, 10.921], [5.868, 8.846, 0.236], [0.016, 2.453, 10.499], [3.849, 10.855, 0.09], [1.025, 0.439, 1.036], [2.425, 10.065, 2.758], [1.897, 7.201, 8.158], [9.303, 7.528, 4.072], [3.987, 7.555, 4.511], [9.02, 6.158, 6.566], [5.02, 6.692, 8.824], [3.427, 8.336, 1.062], [9.358, 3.942, 2.597], [6.868, 3.304, 2.399], [2.787, 6.523, 10.394], [8.697, 1.96, 8.614], [10.201, 6.72, 1.842], [1.599, 9.436, 10.136], [10.56, 0.073, 9.46], [6.741, 4.042, 10.672], [3.468, 5.364, 6.848], [4.468, 4.164, 8.912], [10.878, 1.944, 3.783], [10.634, 10.241, 3.436], [10.547, 5.281, 4.196], [1.819, 4.298, 8.453], [0.553, 8.826, 1.306], [4.933, 5.483, 3.055], [0.1, 6.218, 10.179], [10.136, 8.377, 9.939], [10.767, 8.264, 6.482], [2.355, 1.866, 2.628], [2.764, 2.716, 10.931], [8.2, 3.52, 6.076], [5.599, 4.648, 5.514], [8.254, 8.345, 0.987], [0.995, 4.016, 1.831], [7.842, 6.535, 9.891], [7.819, 5.864, 1.607], [0.634, 10.988, 6.952]], "Ti": [[6.731, 7.347, 1.345], [3.117, 5.492, 8.685], [0.188, 1.265, 5.848], [1.909, 4.268, 6.401], [10.705, 9.809, 10.85], [7.917, 1.942, 6.923], [5.124, 10.375, 9.717], [5.296, 0.412, 6.638], [6.42, 5.491, 9.598], [8.141, 3.889, 0.95], [4.902, 3.828, 7.122], [1.24, 7.558, 9.708], [1.152, 0.336, 3.058], [2.432, 9.862, 0.836], [3.106, 2.201, 4.44], [7.415, 10.106, 0.634], [5.852, 4.1, 3.658], [10.494, 6.832, 5.565], [9.536, 1.443, 10.236], [4.384, 7.629, 10.556], [10.672, 8.396, 2.981], [9.471, 6.615, 0.073], [5.499, 6.747, 4.472], [9.035, 5.828, 3.16], [5.497, 8.235, 7.621], [1.422, 2.414, 0.915], [0.113, 3.726, 3.372], [7.485, 5.296, 6.189]]}}, "structure_relaxed_by_dft": {"cubic_cell_side_angstrom": 10.995, "positions_angstrom": {"Ba": [[9.155, 9.763, 7.584], [5.182, 2.219, 0.654], [2.162, 9.014, 6.064], [1.985, 1.386, 8.758], [4.86, 9.905, 3.465], [2.438, 6.232, 2.413], [8.461, 1.269, 3.368], [10.148, 4.462, 8.431]], "O": [[8.511, 2.147, 0.648], [4.806, 9.537, 6.475], [5.486, 6.301, 0.289], [6.711, 4.849, 7.822], [5.98, 2.299, 7.136], [6.654, 0.219, 10.324], [7.073, 0.267, 6.298], [0.631, 2.774, 6.758], [6.29, 7.111, 6.185], [4.523, 0.481, 8.414], [3.431, 2.873, 6.374], [0.756, 5.629, 6.329], [6.644, 9.198, 8.448], [1.845, 0.74, 4.815], [4.148, 8.868, 9.101], [0.892, 7.709, 4.048], [9.195, 10.764, 0.503], [4.432, 0.844, 5.137], [6.786, 10.828, 2.067], [6.285, 7.785, 3.075], [1.887, 3.777, 4.519], [7.453, 5.472, 4.209], [9.34, 1.117, 5.979], [4.551, 2.801, 3.497], [9.408, 4.759, 10.973], [5.85, 8.839, 0.216], [0.017, 2.449, 10.498], [3.851, 10.85, 0.089], [1.008, 0.448, 1.051], [2.437, 10.085, 2.763], [1.927, 7.207, 8.165], [9.307, 7.531, 4.077], [3.966, 7.558, 4.501], [9.019, 6.146, 6.552], [5.028, 6.691, 8.833], [3.443, 8.332, 1.076], [9.36, 3.948, 2.614], [6.874, 3.306, 2.402], [2.795, 6.529, 10.404], [8.706, 1.976, 8.625], [10.187, 6.748, 1.839], [1.604, 9.437, 10.148], [10.577, 0.072, 9.475], [6.784, 4.031, 10.653], [3.474, 5.365, 6.857], [4.469, 4.163, 8.928], [10.865, 1.938, 3.795], [10.625, 10.244, 3.437], [10.585, 5.305, 4.168], [1.82, 4.297, 8.454], [0.583, 8.825, 1.315], [4.928, 5.494, 3.033], [0.099, 6.23, 10.151], [10.119, 8.393, 9.971], [10.778, 8.251, 6.507], [2.319, 1.882, 2.64], [2.768, 2.716, 10.944], [8.184, 3.52, 6.073], [5.584, 4.637, 5.489], [8.222, 8.335, 0.97], [0.983, 4.027, 1.833], [7.887, 6.49, 9.842], [7.815, 5.864, 1.614], [0.63, 10.993, 6.951]], "Ti": [[6.718, 7.332, 1.364], [3.113, 5.497, 8.692], [0.182, 1.275, 5.847], [1.912, 4.263, 6.411], [10.713, 9.819, 10.868], [7.91, 1.948, 6.935], [5.094, 10.373, 9.733], [5.296, 0.42, 6.648], [6.43, 5.474, 9.587], [8.158, 3.887, 0.969], [4.917, 3.842, 7.139], [1.256, 7.566, 9.717], [1.143, 0.351, 3.048], [2.438, 9.831, 0.863], [3.107, 2.197, 4.461], [7.402, 10.097, 0.613], [5.827, 4.09, 3.644], [10.511, 6.831, 5.571], [9.536, 1.436, 10.243], [4.408, 7.625, 10.538], [10.665, 8.404, 2.992], [9.466, 6.629, 0.056], [5.474, 6.735, 4.463], [9.045, 5.826, 3.156], [5.503, 8.227, 7.604], [1.411, 2.427, 0.915], [0.128, 3.726, 3.388], [7.482, 5.308, 6.162]]}}, "run_times": ["melt and quench on the learned potential PET-MAD-S 1.6 (with VASP's single points, to correct its pressure), 6 runs (100 atoms): 7,507 to 10,446 s each on 4 vCPUs (AMD EPYC).", "r²SCAN+rVV10 relaxation in VASP, 6 runs (100 atoms): 518 to 2,250 s each on 16 vCPUs (AMD EPYC).", "r²SCAN response to a field in VASP, 4 runs (100 atoms): 1,205 to 2,355 s each on 16 vCPUs (AMD EPYC, Intel Xeon).", "r²SCAN+rVV10 force constants in VASP, 4 runs (100 atoms): 703 to 1,809 s each on 16 vCPUs (AMD EPYC, Intel Xeon).", "r²SCAN+rVV10 elastic constants in VASP, 6 runs (100 atoms): 1,499 to 3,909 s each on 16 vCPUs (AMD EPYC).", "HSE06 levels in VASP, 4 runs (100 atoms): 213 to 497 s each on 16 vCPUs (AMD EPYC, Intel Xeon).", "r²SCAN optical spectrum in VASP, 4 runs (100 atoms): 784 to 1,195 s each on 16 vCPUs (AMD EPYC)."]}